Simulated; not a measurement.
{"material": "amorphous Zr₀.₇Mg₀.₃O₁.₇ on InGaAs₂", "family": "amorphous insulators on silicon, germanium and other cubic channels", "design": {"channel": "InGaAs2", "host": "Zr", "guest": "Mg", "share": 0.3, "nitrogen": 0}, "what": "one cell of amorphous Zr₀.₇Mg₀.₃O₁.₇", "formula": "Mg12Zr28O68", "method": "Quenched from the melt with the learned potential PET-MAD, which also gave the vibrations, and relaxed with its cell in r²SCAN (our DFT code). The gap with vibrations is from one snapshot, so its difference from the gap at rest is noisy. A gap is at Γ. It passes over one filled level for every 20 anions, and up to as many empty ones that are spread over fewer than ten atoms. The optical permittivity is from r²SCAN in VASP.", "check_against_measurements": {"summary": "This method failed its check, against internal photoemission from one group on 12 channels and photoemission from seven groups on silicon. Between channels, a change in the insulator's conduction edge over the channel's valence edge was 0.68 eV off (root mean square), where 0.5 was allowed and predicting no change gives 0.70. A change of insulator was 0.69 eV off for electrons, against 0.64, and 0.87 for holes, against 0.92. Without silica, both were about twice as far off as predicting no change. Against internal photoemission, the conduction edges of insulators other than silica lay 0.5 eV too low on silicon, on average, and 0.5 eV too high on germanium. Barriers for holes were 0.7 eV too high on average, and Al₂O₃'s and HfO₂'s on silicon 0.9 to 2.3 eV too high. Nine of the alloy channels weren't compared, SiGe among them. The channel's gap, which the barrier for electrons subtracts, is unchecked, as are the density, the permittivity and the bonds.", "properties": {}}, "caveats": ["By our own rule, a cell is partly crystallised if its cations' strongest Bragg peak is over half a perfect crystal's. Glassy ones have 0.15 to 0.4 of it, and some lie between.", "The hybrid's gaps of these glasses can miss those of real films by about 2 eV either way. Silica's is 9.9 eV against a measured 8.9 (Afanas'ev and Stesmans, 2000)."], "quench_ps": 13.8, "partly_crystallised": false, "density_g_cm3": 4.817, "optical_permittivity_zz": 4.144, "gap_ev": {"r2scan": 4.205, "hse06": 5.293, "dielectric_dependent_pbe0": 5.977, "dielectric_dependent_pbe0_with_vibrations": 5.538}, "cations": {"Mg": {"anions_around": 5.417, "median_bond_angstrom": 2.069}, "Zr": {"anions_around": 6.464, "median_bond_angstrom": 2.138}}, "largest_force_left_ev_angstrom": 0.048, "structure_from_learned_potential": {"lattice_angstrom": [[11.106, 0.0, 0.0], [0.0, 11.106, 0.0], [0.0, 0.0, 11.106]], "sites_fractional": [["O", 0.3941, 0.8061, 0.7733], ["O", 0.8172, 0.6978, 0.2534], ["Mg", 0.132, 0.2263, 0.2971], ["O", 0.6022, 0.6323, 0.1717], ["O", 0.1892, 0.4162, 0.0725], ["O", 0.9012, 0.1833, 0.0753], ["O", 0.0247, 0.6829, 0.0833], ["O", 0.8906, 0.8273, 0.7722], ["O", 0.8648, 0.8715, 0.0006], ["Zr", 0.6459, 0.2295, 0.5388], ["O", 0.3787, 0.5205, 0.3778], ["Zr", 0.0619, 0.2882, 0.0208], ["O", 0.9429, 0.4102, 0.0992], ["Zr", 0.8242, 0.4788, 0.8936], ["O", 0.2729, 0.7874, 0.5256], ["Zr", 0.756, 0.9347, 0.8461], ["O", 0.0156, 0.2974, 0.5788], ["Zr", 0.6528, 0.5073, 0.6225], ["Zr", 0.1588, 0.4093, 0.5353], ["O", 0.6266, 0.9174, 0.7127], ["O", 0.9496, 0.6135, 0.8524], ["O", 0.6915, 0.1797, 0.1744], ["Zr", 0.2816, 0.5391, 0.9657], ["Zr", 0.4827, 0.0284, 0.0279], ["Zr", 0.9255, 0.1107, 0.488], ["Mg", 0.4006, 0.4231, 0.6889], ["O", 0.5135, 0.8161, 0.5422], ["O", 0.8431, 0.7096, 0.5066], ["Zr", 0.3633, 0.1829, 0.4693], ["O", 0.6334, 0.5279, 0.8546], ["Zr", 0.4092, 0.6624, 0.4889], ["Zr", 0.0164, 0.7785, 0.9228], ["Zr", 0.5116, 0.2626, 0.2064], ["Mg", 0.9951, 0.029, 0.1143], ["Mg", 0.4428, 0.7014, 0.1433], ["O", 0.8734, 0.9605, 0.2382], ["O", 0.723, 0.4049, 0.4811], ["O", 0.7132, 0.3554, 0.9919], ["O", 0.4678, 0.2013, 0.0433], ["Mg", 0.9038, 0.4026, 0.4703], ["O", 0.6538, 0.4045, 0.2192], ["O", 0.3077, 0.3139, 0.5852], ["Zr", 0.546, 0.6958, 0.8116], ["Mg", 0.9312, 0.5706, 0.1746], ["O", 0.7022, 0.6838, 0.6915], ["O", 0.4971, 0.0626, 0.2248], ["O", 0.7777, 0.586, 0.0401], ["Mg", 0.2863, 0.8517, 0.9313], ["Mg", 0.1241, 0.6756, 0.492], ["O", 0.2491, 0.5654, 0.5838], ["Zr", 0.3993, 0.9151, 0.2845], ["O", 0.2221, 0.9092, 0.2874], ["O", 0.011, 0.5332, 0.5429], ["Zr", 0.6976, 0.0166, 0.2681], ["O", 0.2748, 0.63, 0.1572], ["O", 0.2009, 0.6893, 0.8944], ["O", 0.4791, 0.5867, 0.6612], ["O", 0.6388, 0.0421, 0.9464], ["Zr", 0.6962, 0.8215, 0.5599], ["Zr", 0.4456, 0.9499, 0.6386], ["O", 0.3358, 0.2723, 0.2832], ["O", 0.9426, 0.2349, 0.3431], ["O", 0.1114, 0.8924, 0.0532], ["O", 0.5299, 0.2432, 0.3972], ["O", 0.7463, 0.1188, 0.4146], ["O", 0.4545, 0.6253, 0.9706], ["Zr", 0.8317, 0.3065, 0.2036], ["Mg", 0.2346, 0.7228, 0.7063], ["O", 0.0329, 0.0743, 0.6643], ["O", 0.3934, 0.9976, 0.4463], ["O", 0.2811, 0.0359, 0.6351], ["O", 0.3087, 0.4421, 0.8314], ["O", 0.7021, 0.8701, 0.3815], ["Zr", 0.9001, 0.8328, 0.3773], ["O", 0.3784, 0.8663, 0.0915], ["Mg", 0.7465, 0.18, 0.9819], ["Mg", 0.2054, 0.9617, 0.4644], ["O", 0.8386, 0.9434, 0.5538], ["Zr", 0.1549, 0.7697, 0.1838], ["O", 0.146, 0.4048, 0.3555], ["Zr", 0.1986, 0.0599, 0.7902], ["O", 0.1182, 0.1642, 0.1356], ["O", 0.435, 0.748, 0.3188], ["O", 0.8129, 0.1959, 0.6169], ["O", 0.1102, 0.1993, 0.8598], ["Zr", 0.2912, 0.4502, 0.2435], ["O", 0.028, 0.9498, 0.4522], ["O", 0.5639, 0.3544, 0.6537], ["Zr", 0.9461, 0.2147, 0.7451], ["O", 0.8213, 0.4774, 0.7016], ["O", 0.8406, 0.0984, 0.8422], ["O", 0.132, 0.8981, 0.8171], ["O", 0.6522, 0.7876, 0.9262], ["Zr", 0.5968, 0.4951, 0.0408], ["O", 0.1912, 0.1423, 0.4329], ["O", 0.4391, 0.431, 0.1223], ["Mg", 0.9946, 0.9042, 0.6495], ["O", 0.0655, 0.7406, 0.6443], ["O", 0.5129, 0.118, 0.6024], ["Zr", 0.741, 0.767, 0.0954], ["O", 0.0541, 0.7263, 0.3324], ["O", 0.3466, 0.0212, 0.8939], ["O", 0.61, 0.6146, 0.4669], ["Zr", 0.9133, 0.642, 0.6696], ["O", 0.6222, 0.8912, 0.1476], ["O", 0.8632, 0.472, 0.3082], ["Zr", 0.6992, 0.5569, 0.3206], ["O", 0.9406, 0.3432, 0.8723]]}, "structure_after_r2scan": {"lattice_angstrom": [[10.975, 0.054, -0.25], [0.054, 11.082, 0.201], [-0.25, 0.201, 11.159]], "sites_fractional": [["O", 0.3828, 0.7892, 0.7743], ["O", 0.8122, 0.6872, 0.2683], ["Mg", 0.1407, 0.2248, 0.2804], ["O", 0.5938, 0.622, 0.1832], ["O", 0.1912, 0.4128, 0.0629], ["O", 0.9031, 0.1822, 0.0698], ["O", 0.9929, 0.7011, 0.1013], ["O", 0.8981, 0.8173, 0.7794], ["O", 0.8748, 0.8953, 0.9874], ["Zr", 0.6428, 0.2171, 0.5397], ["O", 0.403, 0.5171, 0.3722], ["Zr", 0.0629, 0.2845, 0.0151], ["O", 0.9447, 0.4122, 0.0958], ["Zr", 0.8267, 0.479, 0.91], ["O", 0.2805, 0.8, 0.5314], ["Zr", 0.7565, 0.942, 0.8242], ["O", 0.0248, 0.3001, 0.5646], ["Zr", 0.6505, 0.5036, 0.6268], ["Zr", 0.1545, 0.4181, 0.5146], ["O", 0.5939, 0.8793, 0.7287], ["O", 0.9534, 0.6072, 0.8675], ["O", 0.6923, 0.1726, 0.1663], ["Zr", 0.2903, 0.5362, 0.9721], ["Zr", 0.4913, 0.024, 0.0189], ["Zr", 0.9516, 0.1353, 0.4771], ["Mg", 0.3964, 0.427, 0.6824], ["O", 0.5138, 0.8223, 0.5236], ["O", 0.8716, 0.7509, 0.5348], ["Zr", 0.3568, 0.1783, 0.4775], ["O", 0.64, 0.5276, 0.8584], ["Zr", 0.4149, 0.6658, 0.4812], ["Zr", 0.0215, 0.7814, 0.9208], ["Zr", 0.5088, 0.2524, 0.2035], ["Mg", 0.9943, 0.0217, 0.1021], ["Mg", 0.4462, 0.7098, 0.1429], ["O", 0.8749, 0.9401, 0.2237], ["O", 0.7028, 0.4089, 0.4808], ["O", 0.7166, 0.3546, 0.0048], ["O", 0.4611, 0.1944, 0.0419], ["Mg", 0.8829, 0.4092, 0.5089], ["O", 0.6459, 0.3917, 0.2201], ["O", 0.3003, 0.3165, 0.5815], ["Zr", 0.5554, 0.7017, 0.8125], ["Mg", 0.9269, 0.5609, 0.1887], ["O", 0.7136, 0.6776, 0.6918], ["O", 0.5062, 0.0532, 0.2268], ["O", 0.7765, 0.5845, 0.0553], ["Mg", 0.2861, 0.8525, 0.9273], ["Mg", 0.1278, 0.6901, 0.5115], ["O", 0.2579, 0.5683, 0.559], ["Zr", 0.3814, 0.9251, 0.277], ["O", 0.2008, 0.9131, 0.2808], ["O", 0.0111, 0.5387, 0.5481], ["Zr", 0.7026, 0.014, 0.2665], ["O", 0.275, 0.627, 0.1557], ["O", 0.199, 0.6913, 0.921], ["O", 0.4825, 0.5899, 0.6582], ["O", 0.6383, 0.0436, 0.9269], ["Zr", 0.6956, 0.8253, 0.5689], ["Zr", 0.4242, 0.9261, 0.6334], ["O", 0.3311, 0.2662, 0.2812], ["O", 0.9587, 0.2221, 0.3157], ["O", 0.1168, 0.8873, 0.0533], ["O", 0.5254, 0.2329, 0.3984], ["O", 0.7628, 0.1207, 0.4098], ["O", 0.4616, 0.6297, 0.9731], ["Zr", 0.8303, 0.3033, 0.1948], ["Mg", 0.2507, 0.669, 0.7284], ["O", 0.0297, 0.0795, 0.6652], ["O", 0.3735, 0.0023, 0.4344], ["O", 0.2779, 0.0449, 0.6281], ["O", 0.2964, 0.4952, 0.8054], ["O", 0.7212, 0.879, 0.3943], ["Zr", 0.9026, 0.8175, 0.3665], ["O", 0.3826, 0.8735, 0.0886], ["Mg", 0.7467, 0.179, 0.9736], ["Mg", 0.1909, 0.9621, 0.4576], ["O", 0.7871, 0.9648, 0.638], ["Zr", 0.1495, 0.764, 0.1855], ["O", 0.1475, 0.4135, 0.3364], ["Zr", 0.1983, 0.0672, 0.7828], ["O", 0.1273, 0.1538, 0.1236], ["O", 0.4181, 0.756, 0.312], ["O", 0.8248, 0.2269, 0.5948], ["O", 0.117, 0.2096, 0.8523], ["Zr", 0.3, 0.4522, 0.2442], ["O", 0.0044, 0.9499, 0.4691], ["O", 0.5611, 0.3464, 0.6541], ["Zr", 0.943, 0.2218, 0.7412], ["O", 0.8288, 0.4709, 0.6962], ["O", 0.8347, 0.1131, 0.831], ["O", 0.1291, 0.9113, 0.8257], ["O", 0.6725, 0.782, 0.9282], ["Zr", 0.5987, 0.4997, 0.0485], ["O", 0.17, 0.1439, 0.4332], ["O", 0.4321, 0.4272, 0.1104], ["Mg", 0.9818, 0.9051, 0.6504], ["O", 0.0835, 0.7281, 0.6749], ["O", 0.5121, 0.0996, 0.598], ["Zr", 0.7708, 0.7781, 0.0903], ["O", 0.0629, 0.7206, 0.3432], ["O", 0.3554, 0.0163, 0.8821], ["O", 0.6198, 0.625, 0.4707], ["Zr", 0.9207, 0.6397, 0.6838], ["O", 0.6403, 0.8917, 0.1378], ["O", 0.8572, 0.4549, 0.3175], ["Zr", 0.6889, 0.5427, 0.3275], ["O", 0.9338, 0.3397, 0.874]]}, "run_times": ["r²SCAN and HSE06 on the channel's crystal in our DFT code (8 atoms): 279 s on 16 vCPUs (AMD EPYC).", "melt, quench and vibrations of the glass with PET-MAD, 6 runs (108 atoms): 1,157 to 1,258 s each on 4 vCPUs (Intel Xeon).", "r²SCAN relaxation of the glass in our DFT code, 6 runs (108 atoms): 94 to 515 s each on 16 vCPUs (AMD EPYC, Intel Xeon).", "levels of the glass in our DFT code, once with HSE06 and twice with dielectric-dependent PBE0, 6 runs (108 atoms): 250 to 481 s each on 16 vCPUs (AMD EPYC).", "melt and quench of the insulator on the channel with PET-MAD, 10 runs (243 atoms): 586 to 1,120 s each on 16 vCPUs (Intel Xeon).", "r²SCAN relaxation of the stack in our DFT code, 10 runs (243 atoms): 229 to 443 s each on 16 vCPUs (AMD EPYC, Intel Xeon)."]}